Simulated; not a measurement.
{"formula": "Rb3KAu2As2", "space_group": "Pm", "property": "Bader charges", "method": {"name": "r²SCAN+rVV10, with Bader's analysis of the density", "program": "our DFT code", "known_error": "In our tests on over 100 crystals, our DFT code's and VASP's mean charges of an element differed by 0.01 e in the median, and by about 0.3 e at most, in perchlorates, where our DFT code's match a calculation with all the electrons."}, "notes": ["A Bader charge is not an oxidation state: in a salt it's usually smaller, and in an alloy it also counts how the atoms share the space.", "Our own script averages the atoms' charges, and gives any maximum of the density on a bond between two like atoms of a non-metal or metalloid to those atoms.", "The values leave out spin–orbit coupling.", "The remaining notes are on the crystal's structure and ground state.", "The gap in r²SCAN+rVV10 is typically 20 to 30% too narrow, by our tests."], "values": {"mean_charges_e": {"Rb": 0.73, "K": 0.76, "Au": -0.55, "As": -0.93}, "mean_basin_volumes_Å3": {"Rb": 28.5, "K": 23.2, "Au": 32.6, "As": 37.1}}, "structure": {"cell": {"a": 6.307, "b": 6.302, "c": 6.504, "beta": 106.22}, "sites": [["Rb", "1a", 0, 0, 0], ["Rb", "1a", 0.3486, 0, 0.6633], ["Rb", "1b", 0.0581, 0.5, 0.3458], ["K", "1b", 0.7106, 0.5, 0.6796], ["Au", "2c", 0.5289, 0.2503, 0.1771], ["As", "1a", 0.7772, 0, 0.4328], ["As", "1b", 0.2882, 0.5, 0.9138]], "relaxed_in": "r²SCAN+rVV10", "starting_structure": "a calculated one from the Open Quantum Materials Database"}, "ground_state": {"method": "r²SCAN+rVV10", "program": "our DFT code", "energy_above_hull_meV_per_atom": 3, "magnetic_order": "none"}, "run_times": {"this_property": ["Our DFT code, r²SCAN+rVV10 single point with Bader charges (8 atoms, 144 k-points): 54 s on 4 vCPUs (Intel Xeon)."]}}